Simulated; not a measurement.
{"formula": "BaSrZnSe3", "space_group": "Pnma", "property": "band gap under pressure", "method": {"name": "r²SCAN+rVV10, from cells of slightly less and more volume with the shape and atoms relaxed, at 0 K", "program": "dft", "known_error": "In our tests of r²SCAN on nine mostly stiff crystals without moments, the gap's dE/d ln V was on average 1.0 eV from the measured one and its dE/dP 7 meV per GPa, though a soft crystal's error per GPa can be many times that."}, "notes": ["The remaining notes are on the crystal's structure and ground state.", "The gap in r²SCAN+rVV10 is typically 20 to 30% too narrow, by our tests."], "structure": {"cell": {"a": 8.94, "b": 4.248, "c": 17.632}, "sites": [["Ba", "4c", 0.2436, 0.25, 0.0415], ["Sr", "4c", 0.077, 0.25, 0.7826], ["Zn", "4c", 0.1355, 0.25, 0.363], ["Se", "4c", 0, 0.25, 0.6025], ["Se", "4c", 0.1852, 0.25, 0.2267], ["Se", "4c", 0.3821, 0.25, 0.4215]], "relaxed_in": "r²SCAN+rVV10", "starting_structure": "a calculated one from the Open Quantum Materials Database"}, "values": {"gap_slope_with_pressure_meV_per_GPa": -35.2, "gap_slope_with_log_volume_eV": 1.6, "least_direct_gap_slope_with_log_volume_eV": 1.6, "hydrostatic_bulk_modulus_GPa": 45.5}, "ground_state": {"method": "r²SCAN+rVV10", "program": "dft", "energy_above_hull_meV_per_atom": 16, "band_gap_eV": 2.29, "magnetic_order": "none"}, "notes_on_the_results": {"notes": ["With 2% less and more volume (steps of 0.02 in ln V), and the shape and atoms relaxed, the pressure changes by +0.95 and −0.87 GPa, which is a bulk modulus of 45.5 GPa. Each 1% of volume changes a by 0.30%, b by 0.35% and c by 0.35%.", "The r²SCAN+rVV10 gap changes by −34 meV when squeezed and by +30 meV when stretched, so dE/d ln V is 1.60 eV and dE/dP is −35.2 meV per GPa.", "The gap stays direct, so the least direct gap has nearly the same slope."]}, "run_times": {"this_property": ["r²SCAN+rVV10 relaxation in a fixed cell, 6 runs (24 atoms, 72 k-points): from 36 s (3 steps) to 72 s (5 steps) on 16 vCPUs (Intel Xeon), summing to 5.2 min.", "r²SCAN+rVV10 single point with band energies, 3 runs (24 atoms, 16 k-points, bands at 44 k-points): 23 to 25 s each on 16 vCPUs (Intel Xeon), summing to 73 s.", "Together these used 1.7 vCPU-hours."]}}